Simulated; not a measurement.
{"formula": "AlOCl", "space_group": "Pca2_1", "property": "spin–orbit splittings at the band edges", "method": {"name": "r²SCAN with spin–orbit coupling", "program": "dft", "known_error": "In our tests on 11 semiconductors with no atom heavier than tellurium, r²SCAN's split-off energies were typically 5% under the measured ones (in Carrier and Wei, arXiv:cond-mat/0403409), while its gaps are usually too narrow, and its spin splittings have had only one test against measurement (Sakano et al., arXiv:1205.3005)."}, "notes": ["The bands, and so the gap, were made self-consistent with spin–orbit coupling, with no atom moved.", "The remaining notes are on the crystal's structure and ground state.", "The gap in r²SCAN+rVV10 is typically 20 to 30% too narrow, by our tests."], "values": {"r²SCAN_gap_without_the_coupling_eV": 4.83, "r²SCAN_gap_with_the_coupling_eV": 4.82, "valence_top_at": "Γ", "conduction_bottom_at": "Γ", "valence_spin_splitting_meV": 0, "valence_spin_splitting_coefficient_α_eV_Å": "under 0.05", "conduction_spin_splitting_meV": 0, "conduction_spin_splitting_coefficient_α_eV_Å": "under 0.05"}, "structure": {"cell": {"a": 5.491, "b": 8.154, "c": 4.918}, "sites": [["Al", "4a", 0.0884, 0.0986, 0], ["O", "4a", 0.1266, 0.0405, 0.3472], ["Cl", "4a", 0.006, 0.6637, 0.3947]], "relaxed_in": "r²SCAN+rVV10", "starting_structure": "a calculated one from the Materials Cloud three-dimensional crystals database, as copied in the data set Massive Atomic Diversity"}, "ground_state": {"method": "r²SCAN+rVV10", "program": "dft", "energy_above_hull_meV_per_atom": 40, "magnetic_order": "none"}, "notes_on_the_results": {"notes": ["Without the coupling, neither edge is a threefold level that lies clear of the other bands, so no split-off energy is given.", "Spins at the valence edge: the band's two branches lie within 1 meV of each other. Near Γ they have no splitting that is linear in k, or one with a coefficient under 0.05 eV Å. The fit gives about 0.028, which is too small to be resolved here.", "Spins at the conduction edge: the band's two branches lie within 1 meV of each other. Near Γ they have no splitting that is linear in k, or one with a coefficient under 0.05 eV Å.", "The remaining notes are on the crystal's structure and ground state.", "Another structure of this formula, one from the Materials Project in space group Pmmn, lies 35 meV per atom below the crystal."]}, "run_times": {"this_property": ["r²SCAN single point, 2 runs (12 atoms): 11 s (54 k-points) and 19 s (180 k-points) on 4 vCPUs (AMD EPYC).", "r²SCAN single point with band energies, 2 runs (12 atoms, 54 k-points): 13 s (bands at 14 k-points) and 21 s (bands at 72 k-points) on 4 vCPUs (AMD EPYC).", "r²SCAN+SOC single point with band energies (12 atoms, 54 k-points, with a search for the band edges over many further k-points): 26 s on 16 vCPUs (AMD EPYC).", "Together these used 11 vCPU-minutes."]}}